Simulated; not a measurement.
{"formula": "CuMn2(PO4)3", "space_group": "P-1", "property": "relaxed structure and formation energy", "method": {"name": "r²SCAN+U (U = 1.7 eV on Mn)", "program": "dft", "known_error": "On oxides and halides with a U in our tests, it missed measured formation enthalpies by 0.03 eV per atom and volumes by 1% on average. Its competing phases and elements may have used any of our builds. Put on one zero, their energies agreed within 0.13 meV per atom in nine of ten, but about one magnetic run in fifty ended in another state."}, "notes": ["A learned potential took the relaxation's first steps, and DFT finished it. No distortion of lower symmetry was looked for, except any that an order of spins or orbitals brings, so the crystal may be unstable against one.", "The hull is built from a list of measured and predicted phases of these elements, in the same method. Most of those were relaxed by a learned potential and then loosely by DFT, which in a few left the potential's cell as it was.", "The energies of the metals with a U, and of O₂, F₂ and Cl₂, each have a shift that is fitted to measured formation enthalpies.", "A label such as Cu1 counts that element's sites, in the structure's order.", "The formation energy is relative to fcc Cu, Mn's fitted energy, black P (measured enthalpies usually start from red P or else from white P, which lies higher) and O₂'s fitted energy.", "r²SCAN binds monovalent Cu in oxides too weakly against divalent Cu and the metal, by about 0.1 eV for each Cu atom in our test against measurement. So it makes Cu₂O unstable against CuO and Cu, though the real one is stable.", "r²SCAN+U can choose the wrong magnetic order, or give one to a crystal that really has none."], "caution": "Some of these results are doubtful; see the notes after them.", "values": {"formation_energy_eV_per_atom": -2.092, "energy_above_hull_meV_per_atom": 50, "band_gap_eV": 0.48, "gap_is_direct": false, "least_direct_gap_eV": 0.52, "density_g_per_cm3": 3.66, "volume_Å3_per_atom": 11.54, "magnetic_order": "ferrimagnetic", "kind_of_order_is_decided_in_this_method": false, "net_moment_μB_per_formula_unit": 6.0, "dimensions_of_bonding": 3, "is_polar": false, "nearest_neighbours_Å": {"P–O": 1.49, "Mn–O": 1.83, "Cu–O": 1.91}, "neighbours": {"Cu1": "6 O (2 at 1.99, 2 at 2.09 and 2 at 2.74 Å) [2 more O at 3.28 Å]", "Cu2": "6 O (2 at 1.91, 2 at 2.16 and 2 at 2.31 Å, the nearest two 180° apart)", "Mn1": "6 O (5 at 1.87 to 2.06 and 1 at 2.64 Å)", "Mn2": "6 O at 1.83 to 1.97 Å [MnO₆ octahedron, angles 77 to 101°]", "P1, P2 and P3": "4 O at 1.49 to 1.60 Å", "O1, O2, O3, O10 and O11": "1 P at 1.49 to 1.53 Å and 1 Mn at 1.85 to 2.06 Å (P–O–Mn 136 to 152°)", "O4, O5 and O8": "1 P at 1.55 to 1.60 Å, 1 Mn at 1.96 to 1.97 Å and 1 Cu at 1.99 to 2.16 Å", "O6": "1 P at 1.54 Å, 1 Mn at 1.85 Å (P–O–Mn 141°) and 1 Cu at 2.74 Å", "O7": "1 P at 1.54 Å, 1 Mn at 1.88 Å (P–O–Mn 132°) and 1 Cu at 2.31 Å", "O9": "1 P at 1.51 Å, 1 Cu at 1.91 Å (P–O–Cu 156°) and 1 Mn at 2.64 Å", "O12": "1 P at 1.53 Å and 1 Mn at 1.83 Å (P–O–Mn 150°)"}, "shortest_distances_of_other_pairs_Å": {"Cu–Mn": 2.97}, "lowest_mixture_of_other_formulas": [{"formula": "MnPO4", "space_group": "P2_1/c", "share_of_atoms": 0.667, "formation_energy_eV_per_atom": -2.34, "structure_is_by_analogy": true}, {"formula": "Cu2P2O7", "space_group": "C2/c", "share_of_atoms": 0.306, "formation_energy_eV_per_atom": -1.905, "structure_is_from": "the Materials Project"}, {"formula": "O2", "share_of_atoms": 0.028}], "energy_above_that_mixture_meV_per_atom": 50}, "structure": {"cell": {"a": 8.079, "b": 8.349, "c": 8.337, "alpha": 60.44, "beta": 87.27, "gamma": 61.28}, "sites": [["Cu", "1a", 0, 0, 0], ["Cu", "1f", 0.5, 0, 0.5], ["Mn", "2i", 0.0603, 0.2952, 0.3524], ["Mn", "2i", 0.4304, 0.7166, 0.1385], ["P", "2i", 0.2427, 0.1985, 0.0469], ["P", "2i", 0.2754, 0.4662, 0.4762], ["P", "2i", 0.2601, 0.7701, 0.7624], ["O", "2i", 0.073, 0.3944, 0.8837], ["O", "2i", 0.0944, 0.6327, 0.4916], ["O", "2i", 0.0552, 0.8366, 0.689], ["O", "2i", 0.223, -0.0012, 0.094], ["O", "2i", 0.2371, 0.8308, 0.9179], ["O", "2i", 0.2936, 0.5903, 0.2722], ["O", "2i", 0.2531, 0.1974, 0.2318], ["O", "2i", 0.2625, 0.2814, 0.4889], ["O", "2i", 0.3345, 0.8908, 0.6063], ["O", "2i", 0.4445, 0.1518, 0.0146], ["O", "2i", 0.4547, 0.3491, 0.6336], ["O", "2i", 0.392, 0.5234, 0.8649]], "relaxed_in": "r²SCAN+U (U = 1.7 eV on Mn)", "before_relaxation": {"source": "a calculated one from the Materials Project", "space_group": "P-1", "cell": {"a": 8.272, "b": 8.518, "c": 8.527, "alpha": 60.72, "beta": 88.88, "gamma": 61.18}, "sites": [["Cu", "1a", 0, 0, 0], ["Cu", "1f", 0.5, 0, 0.5], ["Mn", "2i", 0.0705, 0.291, 0.3519], ["Mn", "2i", 0.4258, 0.7146, 0.1433], ["P", "2i", 0.2438, 0.2055, 0.0417], ["P", "2i", 0.2586, 0.4891, 0.4675], ["P", "2i", 0.2628, 0.7817, 0.7542], ["O", "2i", 0.0647, 0.4097, 0.892], ["O", "2i", 0.0714, 0.6137, 0.5018], ["O", "2i", 0.0722, 0.8181, 0.6843], ["O", "2i", 0.2276, 0.0181, 0.0609], ["O", "2i", 0.2365, 0.8096, 0.9261], ["O", "2i", 0.2465, 0.6677, 0.2743], ["O", "2i", 0.2619, 0.173, 0.2391], ["O", "2i", 0.2718, 0.3137, 0.4431], ["O", "2i", 0.2952, 0.9526, 0.6011], ["O", "2i", 0.4356, 0.1775, 0.0056], ["O", "2i", 0.4397, 0.365, 0.6262], ["O", "2i", 0.4397, 0.5612, 0.8175]]}}, "notes_on_the_results": {"notes": ["The crystal's relaxation moved far from the starting structure.", "Through its 6 O, each Cu shares faces with 2 Mn, and corners with 6 P. Through its 6 O, each Mn shares a face with 1 Cu, and corners with 6 P. Through its 4 O, each P shares corners with 2 Cu and 4 Mn.", "No other structure of this formula was found to lie lower.", "The magnetic order is undecided, since the lowest states are too close to rank with confidence.", "The gap depends on the order: in r²SCAN+U and on the same k-points, another state, with opposed spins and no net moment, has a gap that is 0.06 eV wider.", "Occupations of the d shells' natural orbitals, out of 1 for each spin, with U = 1.7 eV on Mn: Mn1, majority 0.99 × 3, 0.98, 0.42 and minority 0.24, 0.12, 0.09, 0.07, 0.06; Mn2, majority 0.99 × 3, 0.45 × 2 and minority 0.31, 0.29, 0.15, 0.14, 0.13.", "The electrons with a U may settle in several states, and this is the lowest that a search found in this cell.", "The band gap is indirect, from the zone-boundary point k = (0.5, 0.5, 0.5) to the zone-boundary point k = (0.5, 0, 0). Both edges of the gap belong to the majority spin. The least direct gap within one spin lies at the zone-boundary point k = (0.5, 0, −0.5). Here k is in the reciprocal axes of the conventional cell.", "The crystal has moments on Cu, which has no U, and in our tests on such compounds the gap in r²SCAN+U was typically a third of HSE06's."]}, "run_times": {"relaxation_and_ground_state": ["The learned potential PET-OMat, first guess at the structure, which DFT may not use (36 atoms): 25 s on 4 vCPUs (AMD EPYC).", "r²SCAN+U single point, 41 runs (spin-polarised): from 32 s (36 atoms, 3×3×3 k-mesh, light settings) to 5.2 min (72 atoms, 24 k-points, light settings) on 4 vCPUs, summing to 81 min.", "r²SCAN+U single point, 37 runs (spin-polarised): from 7 s (36 atoms, 3×3×3 k-mesh, light settings) to 5.7 min (72 atoms, 80 k-points) on 16 vCPUs, summing to 27 min.", "r²SCAN+U single point, 5 runs (spin-polarised): from 4 s (72 atoms, 18 k-points, light settings) to 6 s (36 atoms, 192 k-points) on one H100 GPU, summing to 25 s.", "r²SCAN+U search for the lowest filling of the orbitals, 2 runs (36 atoms, 8 k-points, spin-polarised, light settings): 26 s to 5.5 min each on 4 vCPUs.", "r²SCAN+U relaxation, 2 runs (spin-polarised): 65 s (36 atoms, 48 k-points, 16 steps) and 4.0 min (72 atoms, 24 k-points, 7 steps) on 16 vCPUs (AMD EPYC).", "r²SCAN+U relaxation, 2 runs (spin-polarised): 8 s (36 atoms, 48 k-points, 8 steps) and 9 s (72 atoms, 24 k-points, 6 steps) on one H100 GPU.", "r²SCAN+U single point with band energies (36 atoms, 160 k-points, bands at 230 k-points, spin-polarised): 7 s on one H100 GPU.", "r²SCAN+U single point with band energies, 2 runs (36 atoms, 160 k-points, spin-polarised): 65 s (bands at 30 k-points) and 88 s (bands at 73 k-points) on 16 vCPUs.", "Together these used 15 vCPU-hours and 49 s of an H100."]}}